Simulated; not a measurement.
{"formula": "YO(NO3)", "space_group": "Pcca", "property": "effective masses", "method": {"name": "r²SCAN+rVV10 without spin–orbit coupling or phonons, as the bare bands' conductivity masses, averaged over each edge's carriers at 300 K", "program": "The DFT code and BoltzTraP2 26.3.1"}, "notes": ["The layers lie in the ac plane.", "A carrier's mass is the harmonic mean over directions.", "The distance to the next band is the least at one k-point, among the states within 0.1 eV of the edge.", "Values are capped at 50 mₑ. A heavier mass is only rough, and the interpolation's noise can make it far too light.", "Coordinates of k are in the reciprocal axes of the conventional cell.", "The remaining notes are on the crystal's structure and ground state.", "The gap in r²SCAN+rVV10 is typically 20 to 30% too narrow, by our tests."], "caution": "Some of these results are doubtful; see the notes after them.", "structure": {"cell": {"a": 5.449, "b": 9.185, "c": 5.45}, "sites": [["Y", "4c", 0, 0.1228, 0.25], ["N", "4c", 0, 0.6434, 0.25], ["O", "4c", 0, 0.5136, 0.25], ["O", "4d", 0.25, 0, 0.0105], ["O", "8f", 0.1404, 0.2823, 0.8926]], "relaxed_in": "r²SCAN+rVV10", "starting_structure": "a calculated one from the Materials Project"}, "values": {"electron_mass_mₑ": 13, "electron_masses_by_direction_mₑ": {"along c": 8.8, "along a": 9.8, "along b": "over 50"}, "electron_mass_within_layers_mₑ": 9.2, "electron_density_of_states_mass_mₑ": 14, "effective_density_of_conduction_states_at_300_K_per_cm3": 1.4e+21, "conduction_bottom_at": "near k = (0.21, 0, 0)", "distance_to_the_next_conduction_band_eV": 0.0, "hole_mass_mₑ": 2.6, "hole_masses_by_direction_mₑ": {"along c": 1.6, "along a": 1.8, "along b": "over 50"}, "hole_mass_within_layers_mₑ": 1.7, "hole_density_of_states_mass_mₑ": 10, "effective_density_of_valence_states_at_300_K_per_cm3": 8.4e+20, "valence_top_at": "zone-boundary point k = (0.5, 0, 0)", "distance_to_the_next_valence_band_eV": 0.0}, "ground_state": {"method": "r²SCAN+rVV10", "program": "dft", "energy_above_hull_meV_per_atom": 0, "magnetic_order": "none"}, "notes_on_the_results": {"notes": ["Electrons, whose edge lies at a point near k = (0.21, 0, 0): 8.79 mₑ along c, 9.77 along a and 56 along b, with a harmonic mean of 12.8. Within the layers the mass runs from 8.79 mₑ along c to 9.77 along a, with a harmonic mean of 9.25. Their density-of-states mass, with all bands and valleys, is 14.4 mₑ. At the edge's own wavevector, the next band lies 0.20 eV higher. Among the states within 0.1 eV of the edge, that vertical distance falls to zero.", "Holes, whose edge lies at the zone-boundary point k = (0.5, 0, 0): 1.63 mₑ along c, 1.84 along a and 100 along b, with a harmonic mean of 2.57. Within the layers the mass runs from 1.63 mₑ along c to 1.84 along a, with a harmonic mean of 1.73. Their density-of-states mass, with all bands and valleys, is 10.4 mₑ. Two bands meet at the edge, to within 5 meV.", "The remaining notes are on the crystal's structure and ground state.", "Only estimates put some other structures of this formula higher, so one may still be lower. They rest partly on a stored DFT result in the DFT code's r²SCAN, shifted by a fit to the scale of the DFT code's r²SCAN+rVV10, and partly on a structure that a learned potential relaxed, and DFT didn't."], "on_the_method": {"known_error": "We have no test on bands as narrow as its electrons', whose masses depend strongly on the functional, and whose real carriers often hop as small polarons, while in our tests the holes' masses of nine semiconductors were 13% off HSE06's."}}, "run_times": {"this_property": ["r²SCAN+rVV10 single point with band energies, 5 runs (24 atoms, 36 k-points): from 8 s (bands at 50 k-points) to 22 s (bands at 320 k-points) on 16 vCPUs (AMD EPYC), summing to 80 s.", "r²SCAN+rVV10 single point with band energies (24 atoms, 36 k-points, bands at 2 k-points): 9 s on 4 vCPUs (AMD EPYC).", "BoltzTraP2, band interpolation and Boltzmann transport (24 atoms, 11 bands, 536 irreducible k-points): 9 s on 4 vCPUs (AMD EPYC).", "Together these used 23 vCPU-minutes."]}}